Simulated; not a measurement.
{"formula": "LaNiAl4", "space_group": "Cmcm", "property": "orbital make-up of the electronic states", "method": {"name": "r²SCAN, with Löwdin's projections of the states", "program": "our DFT code", "known_error": "In our tests on 61 crystals, our DFT code and VASP agreed within 0.05 eV on a centre and 1 point on a share nine times in ten, but another choice of orbitals often changes a share by 10 to 60% of itself, and typically moves a centre by 0.1 eV, or by 0.3 for an early metal's d and 0.7 for a metal's p."}, "notes": ["Our DFT code projects the states on free atoms' orbitals, made orthogonal by Löwdin's method, and our own script averages over energy, so counts and shares are approximate.", "A shell's centre is the mean energy of the middle 80% of its filled states, over all its element's atoms, and its marks are the means around their 10% and 90% points. Its count includes its share of the bonds, so a formally empty shell has one too.", "Energies are from the Fermi level, and states are counted down to −12 eV, or −17 for La 5d and Al 3p. A shell may have gaps between its marks, so its centre is a mean and needn't be a level. Weight in a distant band can pull a mark far out, and the centre too.", "Densities of states are of both spins, and are converged to about 5%, except beside narrow peaks and in dips. Those at the Fermi level are averaged over about 0.1 eV, so beside a steep edge they take in its tail.", "The rest of the states lies in shells that aren't named, such as most elements' outer s, or in no orbital, as between the atoms. Most metals' empty p shells aren't projected on, so their neighbours' counts and shares take in part of that weight.", "The d shell of La is wide enough to take in part of the neighbours' states, so its weight in the filled states and at the Fermi level can be too high.", "The f shell of La is empty in the free atom, so its count is mixed in from other states, and its weight in the filled states and at the Fermi level depends much on the projection."], "caution": "The crystal's structure or ground state is in some doubt; see the notes after the results.", "structure": {"cell": {"a": 4.145, "b": 15.921, "c": 6.676}, "sites": [["La", "4c", 0, 0.3857, 0.25], ["Ni", "4c", 0, 0.7255, 0.25], ["Al", "4a", 0, 0, 0], ["Al", "4c", 0, 0.5809, 0.25], ["Al", "8f", 0, 0.1932, 0.0555]], "relaxed_in": "r²SCAN", "starting_structure": "a calculated one from the Alexandria database"}, "values": {"filled_shells": {"La 5d": {"electrons_per_atom": 2.6, "centre_eV": -2.44, "lower_mark_eV": -5.9, "upper_mark_eV": -0.5}, "La 4f": {"electrons_per_atom": 0.2, "centre_eV": -1.57, "lower_mark_eV": -4.2, "upper_mark_eV": -0.2}, "Ni 3d": {"electrons_per_atom": 8.9, "centre_eV": -2.46, "lower_mark_eV": -3.5, "upper_mark_eV": -1.4}, "Al 3p": {"electrons_per_atom": 2.1, "centre_eV": -3.26, "lower_mark_eV": -8.1, "upper_mark_eV": -0.8}}, "states_at_the_fermi_level_per_eV_per_atom": 0.33, "mean_states_per_eV_per_atom_in_ranges_from_the_fermi_level": {"−1.5 to 0 eV": 0.51, "−0.3 to 0 eV": 0.35, "0 to 0.3 eV": 0.29, "0 to 1.5 eV": 0.38}, "shares_at_the_fermi_level_percent": {"Al 3p": 46, "La 5d": 24, "Ni 3d": 13, "La 4f": 5, "the rest": 13}, "states_at_the_fermi_level_per_eV_per_atom_of_its_element": {"La 5d": 0.47, "La 4f": 0.09, "Ni 3d": 0.27, "Al 3p": 0.23}}, "ground_state": {"method": "r²SCAN", "program": "our DFT code", "energy_above_hull_meV_per_atom": 33, "magnetic_order": "none"}, "notes_on_the_results": {"notes": ["Within 1.5 eV of the Fermi level the density of states, per eV and atom and averaged over about 0.1 eV, is highest (0.89) at −1.35 eV. Within 1.5 eV of the Fermi level it is lowest (0.25) at +0.70 eV.", "The remaining notes are on the crystal's structure and ground state.", "Learned potentials relaxed some other structures of this formula and put them higher, and DFT didn't calculate them, so one may still be lower."]}, "run_times": {"this_property": ["Our DFT code, r²SCAN single point with density of states (12 atoms, 486 k-points, 2,560-point k-mesh for the density of states): 39 s on 16 vCPUs (AMD EPYC)."]}}